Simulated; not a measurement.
{"formula": "TaWIr6", "space_group": "P-6m2", "property": "surface energy and work function", "of": {"face": "(1 0 -1 0)", "terminations": ["2 Ir, with TaIr at 0.81 Å beneath it as cut", "2 Ir, with WIr at 0.78 Å beneath it as cut"]}, "method": {"name": "r²SCAN on a slab", "program": "dft", "known_error": "In our r²SCAN tests, work functions were 0.2 eV too low on average and up to 0.7 (37 faces of 16 crystals), and five elements' mean surface energies within 21% of measurement; compounds' are untested."}, "notes": ["The surface stress is rough: in our test on one face of a metal, it went from 0.8 to 1.9 N/m with the mesh and the thickness.", "The cut breaks 32.7 Ir–Ir (2.71 to 2.77 Å), 8.2 Ta–Ir (2.76 Å) and 8.2 W–Ir (2.76 Å) bonds per nm², for the two new faces together.", "The slab's two sides differ, so its energy and stress are their means, and any pair of numbers is in the order of the terminations.", "The slab is bare and stoichiometric. A learned potential (PET-OMat) chose its cut and starting positions, from which r²SCAN relaxed it, with its middle held. A reconstruction may have been missed, and no other thickness was tried.", "The values leave out spin–orbit coupling."], "values": {"mean_surface_energy_J_per_m2": 3.07, "work_function_eV": [5.11, 5.11], "mean_tensile_surface_stress_averaged_over_directions_N_per_m": 3.3, "outer_atoms_move_out_from_slab_middle_A": [{"Ir": -0.1}, {"Ir": -0.1}]}, "structure": {"cell": {"a": 5.528, "c": 4.419}, "sites": [["Ta", "1a", 0, 0, 0], ["W", "1d", "1/3", "2/3", 0.5], ["Ir", "3j", 0.4998, 0.5002, 0], ["Ir", "3k", 0.8302, 0.1698, 0.5]], "relaxed_in": "r²SCAN", "starting_structure": "a calculated one from the Open Quantum Materials Database", "slab": {"atoms": 24, "thickness_A": 14.4, "surface_cell": {"a": 4.42, "b": 5.53, "gamma": 90.0}}}, "ground_state": {"method": "r²SCAN", "program": "dft", "energy_above_hull_meV_per_atom": 0, "magnetic_order": "none"}, "run_times": {"this_property": ["The learned potential PET-OMat, first guess at the structure, which DFT may not use (8 atoms): 7 s on 4 vCPUs (AMD EPYC).", "The learned potential PET-OMat, screening and relaxations of candidate slabs, 3 runs (at most 112 atoms): from 36 s (1 face) to 2.9 min (12 faces) on 16 vCPUs (AMD EPYC), summing to 4.6 min.", "r²SCAN relaxation in a fixed cell, 4 runs (cell with vacuum, 5 steps): from 20 s (24 atoms, 63 k-points) to 88 s (32 atoms, 49 k-points) on 16 vCPUs, summing to 2.9 min.", "r²SCAN single point, 4 runs (cell with vacuum): from 12 s (24 atoms, 100 k-points) to 2.4 min (32 atoms, 100 k-points) on 16 vCPUs, summing to 5.5 min.", "r²SCAN single point, 3 runs (8 atoms): from 42 s (1,500 k-points) to 3.4 min (1,820 k-points) on 4 vCPUs (Intel Xeon), summing to 6.5 min.", "Together these used 3.9 vCPU-hours.", "These runs were for 4 cuts of its faces together."]}}